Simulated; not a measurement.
{"formula": "C5H6O3", "space_group": "P2_12_12_1", "property": "orbital make-up of the electronic states", "method": {"name": "r²SCAN+rVV10, with Löwdin's projections of the states", "program": "our DFT code", "known_error": "In our tests on 61 crystals, our DFT code and VASP agreed within 0.05 eV on a centre and 1 point on a share nine times in ten, but another choice of orbitals often changes a share by 10 to 60% of itself, and typically moves a centre by 0.1 eV, or by 0.3 for an early metal's d and 0.7 for a metal's p."}, "notes": ["Our DFT code projects the states on free atoms' orbitals, made orthogonal by Löwdin's method, and our own script averages over energy, so counts and shares are approximate.", "A shell's centre is the mean energy of the middle 80% of its filled states, over all its element's atoms, and its marks are the means around their 10% and 90% points. Its count includes its share of the bonds, so a formally empty shell has one too.", "What a shell has below the lowest energy that is counted, as in the 2s bands of N, O and F, is left out, so its count can be short.", "Energies are from the valence-band top, and states are counted down to −12 eV. A shell may have gaps between its marks, so its centre is a mean and needn't be a level. Weight in a distant band can pull a mark far out, and the centre too.", "The shares of the highest filled and the lowest empty state are means over any states that are degenerate with them. Those within 0.3 eV can differ, since a flatter band nearby can outweigh that state.", "The rest of the states lies in shells that aren't named, such as most elements' outer s, or in no orbital, as between the atoms.", "The remaining notes are on the crystal's structure and ground state.", "In a crystal of molecules, the gap in r²SCAN+rVV10 was typically 35 to 45% narrower than by G₀W₀ in our tests."], "caution": "The crystal's structure or ground state is in some doubt; see the notes after the results.", "structure": {"cell": {"a": 5.07, "b": 6.885, "c": 13.796}, "sites": [["C", "4a", 0.1207, 0.051, 0.0122], ["C", "4a", 0.0681, 0.1181, 0.6245], ["C", "4a", 0.0963, 0.9483, 0.6939], ["C", "4a", 0.1525, 0.1611, 0.1813], ["C", "4a", 0.1203, 0.0499, 0.5216], ["H", "4a", 0.0627, 0.3428, 0.8179], ["H", "4a", -0.0308, 0.9463, 0.4981], ["H", "4a", 0.0865, 0.9922, 0.7698], ["H", "4a", 0.1299, 0.6777, 0.8691], ["H", "4a", 0.1187, 0.1669, 0.4682], ["H", "4a", 0.2056, 0.2334, 0.6442], ["O", "4a", 0.0169, 0.1385, 0.0938], ["O", "4a", 0.0097, 0.5639, 0.5605], ["O", "4a", 0.0524, 0.269, 0.2387]], "relaxed_in": "r²SCAN+rVV10", "starting_structure": "a measured one from the Crystallography Open Database"}, "values": {"filled_shells": {"C 2p": {"electrons_per_atom": 2.6, "centre_eV": -4.37, "lower_mark_eV": -8.6, "upper_mark_eV": -1.6}, "H 1s": {"electrons_per_atom": 0.7, "centre_eV": -4.07, "lower_mark_eV": -8.6, "upper_mark_eV": -1.5}, "O 2p": {"electrons_per_atom": 4.5, "centre_eV": -3.2, "lower_mark_eV": -7.7, "upper_mark_eV": -0.2}}, "shares_within_0.3_eV_of_the_valence_band_top_percent": {"O 2p": 84, "C 2p": 12, "H 1s": 1, "the rest": 2}, "shares_within_0.3_eV_of_the_conduction_band_bottom_percent": {"C 2p": 57, "O 2p": 32, "H 1s": 7, "the rest": 4}, "shares_of_the_highest_filled_state_percent": {"O 2p": 87, "C 2p": 10, "the rest": 2}, "shares_of_the_lowest_empty_state_percent": {"C 2p": 57, "O 2p": 32, "H 1s": 8, "the rest": 4}}, "ground_state": {"method": "r²SCAN+rVV10", "program": "our DFT code", "energy_above_hull_meV_per_atom": 186, "magnetic_order": "none"}, "notes_on_the_results": {"notes": ["The remaining notes are on the crystal's structure and ground state.", "The crystal's relaxation moved far from the starting structure.", "Its volume ends 10% smaller and its cell's b ends 8% shorter than in the measured structure from which it began. The calculation leaves out thermal and zero-point expansion.", "Learned potentials relaxed some other structures of this formula and put them higher, and DFT didn't calculate them, so one may still be lower."]}, "run_times": {"this_property": ["Our DFT code, r²SCAN+rVV10 single point with density of states (56 atoms, 60 k-points, 352-point k-mesh for the density of states): 3.1 min on 16 vCPUs (Intel Xeon)."]}}